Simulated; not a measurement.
{"material": "amorphous Si₇₃H₂₇ at 2.090 g/cm³", "nominal_atomic_percent": {"H": 27.0, "Si": 73.0}, "how_its_cells_were_made": "Learned potentials (NEPs) cooled 6 melts of about 126 atoms (starting temperature 2000 to 2200 K) at 4.4 to 75 K/ps, at the stated density. Of several coolings of each, the amorphous one of lowest energy was annealed by the learned potential PET-MAD. The amorphous ones were 6 from NEP89. VASP, in r²SCAN+rVV10 without spin, then relaxed each glass's atoms at 0 K. Springs hindered gas molecules from forming while it was hot. The density is an input. So fast a quench leaves far more dangling bonds than a real film has, and the composition may really crystallise or unmix.", "cell": "Number 1 of 6. One cell's values scatter about the glass's.", "atoms_in_the_cell": {"H": 34, "Si": 91}, "structure": {"method": "A learned potential's quench, last relaxed in r²SCAN+rVV10 by our DFT code.", "cubic_cell_side_angstrom": 12.719, "positions_angstrom": {"H": [[9.99, 5.0, 8.15], [11.07, 2.64, 0.74], [1.76, 4.44, 4.8], [3.17, 5.32, 4.17], [6.21, 8.92, 1.59], [2.64, 1.45, 6.72], [3.83, 5.21, 2.1], [12.37, 4.79, 7.95], [0.87, 8.7, 8.34], [1.33, 4.48, 9.07], [2.29, 4.51, 11.28], [5.77, 6.73, 6.86], [3.6, 1.51, 10.99], [1.37, 6.87, 3.45], [2.88, 4.36, 6.83], [11.92, 10.29, 12.52], [0.66, 6.38, 8.73], [8.78, 10.35, 8.23], [10.99, 11.15, 8.45], [1.5, 4.96, 2.1], [12.33, 5.38, 0.72], [0.56, 3.04, 0.15], [1.26, 10.92, 11.42], [10.93, 8.27, 11.83], [7.26, 10.17, 0.17], [1.3, 8.28, 5.49], [3.63, 9.53, 1.42], [3.52, 8.47, 6.9], [0.95, 2.71, 10.53], [11.59, 3.09, 6.36], [7.91, 7.91, 10.06], [11.63, 6.26, 11.39], [1.21, 3.22, 7.39], [0.52, 6.13, 6.32]], "Si": [[10.68, 8.01, 8.94], [10.84, 2.02, 8.74], [11.18, 4.0, 5.24], [11.25, 4.87, 11.02], [2.65, 11.24, 8.37], [2.33, 0.36, 0.42], [5.62, 2.97, 6.61], [12.59, 6.87, 3.45], [4.29, 4.86, 6.89], [4.35, 5.56, 9.18], [12.63, 3.08, 11.53], [2.74, 7.0, 0.11], [11.04, 1.92, 2.05], [2.4, 11.1, 5.94], [0.93, 12.38, 11.35], [5.74, 4.66, 11.0], [12.51, 0.74, 7.68], [9.27, 0.17, 5.92], [8.89, 2.36, 2.74], [9.95, 10.2, 9.15], [1.24, 8.16, 11.38], [2.57, 4.25, 9.84], [7.81, 0.39, 2.09], [12.26, 3.35, 3.29], [7.92, 3.6, 6.77], [12.05, 8.8, 12.66], [4.45, 5.83, 4.7], [6.36, 0.13, 3.89], [8.8, 1.63, 7.64], [2.68, 4.85, 1.21], [4.49, 12.01, 0.55], [1.12, 12.04, 2.2], [3.23, 2.51, 1.03], [7.07, 7.09, 7.5], [11.32, 9.86, 5.57], [6.29, 9.0, 8.61], [8.69, 7.31, 12.67], [10.53, 7.84, 6.55], [1.52, 0.35, 9.22], [8.71, 9.8, 0.21], [7.62, 3.66, 10.15], [10.07, 9.82, 3.54], [0.27, 7.69, 9.28], [5.3, 2.87, 12.69], [2.78, 12.43, 3.89], [11.73, 8.68, 2.27], [11.93, 6.21, 5.6], [5.16, 1.46, 8.37], [2.82, 9.57, 10.19], [9.53, 11.21, 11.22], [8.38, 7.49, 5.61], [7.56, 12.52, 10.96], [6.45, 6.4, 12.56], [8.96, 3.74, 4.7], [7.49, 11.44, 5.45], [9.36, 3.58, 11.69], [11.38, 12.47, 11.95], [11.04, 11.82, 6.81], [11.73, 5.29, 2.08], [0.85, 9.64, 5.04], [5.85, 10.42, 6.79], [4.41, 7.88, 9.6], [4.27, 8.04, 3.92], [9.46, 5.95, 1.83], [3.22, 1.98, 9.61], [4.75, 11.47, 2.86], [3.98, 9.39, 5.8], [9.04, 6.92, 10.27], [7.27, 1.49, 9.38], [1.29, 2.06, 6.46], [2.82, 8.43, 2.05], [6.16, 4.65, 3.59], [6.11, 10.86, 10.11], [5.57, 2.38, 4.35], [7.92, 9.4, 4.32], [4.54, 10.2, 11.73], [9.5, 11.36, 1.93], [1.55, 3.04, 4.35], [8.24, 5.81, 3.91], [8.5, 3.97, 1.1], [11.55, 12.47, 1.57], [10.77, 1.78, 11.09], [8.12, 5.26, 8.54], [4.76, 7.86, 11.93], [4.9, 11.87, 8.33], [5.95, 9.34, 3.0], [1.02, 9.76, 2.7], [6.41, 0.68, 0.14], [6.26, 4.57, 1.27], [11.24, 4.31, 8.77], [3.42, 2.0, 3.41]]}}, "density": {"method": "It's an input.", "g_per_cm3": 2.09}, "pressure": {"method": "The static pressure at that density, in r²SCAN+rVV10 by our DFT code.", "known_error": "It was within 1.5 GPa of VASP's in 19 films. It depends on the quench, and isn't a prediction of a deposited film's stress.", "gpa": 0.7}, "thermal_conductivity": {"method": "Calculated by the harmonic theory of Allen and Feldman, in r²SCAN+rVV10 without spin, by our plane-wave PAW DFT code. That relaxed the cell's atoms again at its volume, to 0.003 eV/Å, and found its force constants by perturbation theory, at 500 eV and the k-point (¼, ¼, ¼). They were interpolated to 4×4×4 wavevectors, with the long-ranged forces of the Born charges. A mode's diffusivity sums its couplings to the others by the heat flux, and we gave that sum's delta function a Gaussian's standard deviation of 1.1 meV, which is four spacings of the lower half of the modes. The modes have Bose–Einstein statistics, and the structure is frozen at every temperature. Anharmonicity, the long free paths of sound waves, any electrons' heat and a film's interfaces are left out.", "known_error": "It failed its check, and can read far too low. For 17 films of silicon nitride, silicon and carbon at room temperature, it gave a median 0.7 of the measured value, and 0.4 to 1.0 for eight in ten. It told them apart no better than one constant does. Hydrogenated silicon came out at a third of the measured value, and a bulk diamond-like carbon at under a tenth. Three carbon films read 0.8 to 1.5 at room temperature, and 0.4 to 0.9 at 100 K.", "cautions": ["Some of these results are doubtful; see the notes after them."], "at_300_k_w_per_m_k": 0.625, "along_x_y_and_z_at_300_k_w_per_m_k": [0.56, 0.658, 0.656], "by_temperature_w_per_m_k": {"100 K": 0.382, "150 K": 0.494, "200 K": 0.559, "250 K": 0.599, "300 K": 0.625, "400 K": 0.654, "500 K": 0.669, "600 K": 0.677}, "notes_on_the_results": {"cautions": ["In this cell, halving or doubling the Gaussian changes the value at 100 K by 14%."]}}, "dielectric_response": {"method": "Perturbation theory in r²SCAN+rVV10 by our DFT code, on a shifted 2×2×2 mesh, with the ions' part from the harmonic modes at Γ. One soft mode can dominate that part in a cell.", "known_error": "These weren't checked against measurements, and defect levels in a quenched cell's gap can inflate them. In 16 cells the electronic constant was a median 7% above that of a method in VASP, and the static one 11%.", "electronic_dielectric_constant": 12.2, "static_dielectric_constant": 13.8, "mean_born_charges_e": {"H": -0.68, "Si": 0.25}}, "run_times": ["r²SCAN+rVV10 relaxation, perturbation theory with a field and Allen–Feldman sums in our DFT code (125 atoms): 2,004 s on 16 vCPUs (AMD EPYC)."]}